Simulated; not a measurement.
{"material": "amorphous SiO₂/largely crystalline HfO₂ with an oxide layer of 50% P and 50% Y", "family": "dipole layers between amorphous silica and largely crystalline hafnia", "design": {"dopant": "P", "codopant": "Y", "share": 50}, "added_cations_1e14_per_cm2": {"P": 3.63, "Y": 3.63}, "method": "Learned potentials made this structure. NEP89 quenched the two films, and PET-MAD relaxed them, and then, with every mass set to 25 u, melted the middle of the stack at 5000 K, held it at 3200 K for 4.5 ps, cooled it to 1400 K in 9 ps and then to 100 K, and relaxed it. r²SCAN at 500 eV (PAW, Γ point, dipole correction) then relaxed it for up to 12 steps, towards 0.12 eV/Å. Atoms tagged 0 stayed where the potentials put them, and those tagged 2 moved as one body. A threshold shift is the vacuum step of a blank, which is the same stack with a layer of HfO₂, less this stack's. In trials with P alone, no chain of bonds joined the silica to the hafnia in 3 of 16 cells. The shift of such a cell is that of two separate faces with the oxide between them, and not of a bonded gate stack.", "check_against_measurements": "This method missed its check: for six elements, differences between mean shifts were 0.32 V off, where 0.25 was allowed and predicting no change gives 0.44. That supports a large change's direction, and not its size. The other quantities are unchecked. No measured shift was compared for P. Measured with Y alone, in other stacks: −0.14 V for 0.1 nm of its oxide, and −0.22 V for 0.7 nm (Zheng et al., IEEE Transactions on Electron Devices, 2022).", "limits": "There is no silicon channel, gate metal or fixed charge, and the layer was put at the interface by hand. The potentials have no explicit long-range electrostatics. PET-MAD's energies favour large dipoles more than r²SCAN's do, so it probably exaggerates differences between layers. The slab's free faces can set its gap.", "note": "This is one small glass. Its step scatters by about 0.8 V from glass to glass, so only the mean of many is a prediction. A state's shares are as the DFT code divides it among the atoms, and another division would give other shares.", "caution": "Some of these results are doubtful; see the notes after them.", "zero_of_the_shifts": "The blank only adds HfO₂ to HfO₂, which should shift nothing, yet its vacuum step lies 0.26 ± 0.05 V from that of the stack with no layer, for an unknown cause. So the zero of these shifts is unsure by about that much, and those from the blank were mostly more negative than the measured ones.", "threshold_shift_of_all_cells_V": {"mean": -0.352, "standard_error": 0.103, "cells": 126, "mean_from_the_stack_with_no_layer": -0.091}, "r2SCAN": {"vacuum_step_hafnia_less_silica_eV": -0.608, "slab_gap_eV": 4.208, "highest_filled_state_shares": {"Si": 0.0, "O": 0.96, "Hf": 0.04, "P": 0.0, "Y": 0.0}, "lowest_empty_state_shares": {"Si": 0.0, "O": 0.43, "Hf": 0.56, "P": 0.0, "Y": 0.0}, "threshold_shift_V": -0.993, "largest_force_left_eV_per_angstrom": 0.12, "dopants": {"P": {"effective_coordination_number": 3.94, "oxygen_bond_angstrom": 1.533, "share_of_its_oxygens_on_Si": 0.13, "share_of_its_oxygens_on_Hf": 0.33}, "Y": {"effective_coordination_number": 6.06, "oxygen_bond_angstrom": 2.29, "share_of_its_oxygens_on_Si": 0.05, "share_of_its_oxygens_on_Hf": 0.6}}, "Si_O_Si_bridges": 46, "oxygens_on_one_Si": 4, "O_O_bonds": 0}, "structure_from_the_learned_potentials": {"cell_angstrom": [10.5, 10.5, 30.0], "elements": "Si Si Si Si O Si O O O O O O O O Si O Si O O O O Si Si O Si O Si Si O Si O Si O O Si O O Si Si O Si O O O Si O Si O O O O O O O O Si O O O Si O O O O O O Si O O O Si O O O O Hf Hf Hf O O Hf O Hf O Hf O O Hf O O Hf Hf O O Hf Hf O O Hf Hf O O O O Hf O O Hf O Hf O O Hf O O O O O O O Hf O O O O Hf Hf O O O O O Hf Hf O O O O O O O O Hf Hf O P O Y O Y P O O O Y O O O O O Y O P P O O O O", "tags": "101101010100101010011001100100000010100100011100110111110010110101011110122222222111122111122121111111221112212121212212111211212211122212122222111111111111111111111111", "positions_angstrom": [[5.137, 10.42, 11.929], [0.029, 0.477, 6.332], [3.758, 2.516, 12.072], [1.848, 2.427, 9.908], [0.359, 4.674, 5.693], [9.411, 2.662, 11.025], [9.82, 3.483, 7.715], [8.977, 1.282, 11.744], [0.684, 6.24, 7.903], [6.713, 10.495, 11.743], [0.181, 1.954, 5.681], [3.672, 9.9, 7.984], [8.846, 9.114, 12.185], [10.15, 7.222, 5.704], [4.217, 4.002, 9.587], [7.643, 7.976, 5.782], [10.318, 6.148, 9.256], [6.54, 6.491, 7.58], [8.519, 3.264, 5.412], [4.42, 10.143, 10.516], [10.434, 7.604, 9.936], [5.299, 6.483, 8.592], [2.772, 0.63, 7.383], [3.314, 3.519, 13.264], [8.256, 10.376, 11.374], [7.267, 3.893, 7.634], [9.726, 9.904, 8.853], [2.083, 4.231, 14.11], [4.418, 3.445, 8.084], [9.18, 8.419, 6.209], [9.658, 9.838, 5.533], [4.358, 3.107, 6.513], [4.987, 6.878, 5.501], [2.139, 1.494, 8.611], [10.425, 5.163, 12.056], [1.559, 10.446, 6.541], [0.926, 8.534, 12.061], [0.732, 6.16, 6.273], [6.57, 6.749, 5.992], [5.132, 7.98, 9.226], [3.713, 6.039, 6.164], [9.44, 8.628, 7.828], [3.912, 6.239, 7.768], [4.698, 3.174, 10.905], [3.959, 9.088, 9.378], [2.52, 5.345, 15.215], [8.556, 4.02, 8.589], [9.779, 0.637, 7.777], [4.621, 1.269, 12.631], [9.645, 6.536, 12.453], [2.232, 6.563, 5.771], [0.272, 2.468, 10.186], [5.158, 5.341, 9.728], [10.052, 8.296, 14.31], [8.318, 3.151, 9.926], [9.976, 8.1, 12.702], [7.074, 5.351, 5.341], [8.817, 5.601, 8.912], [9.539, 3.802, 12.177], [9.993, 3.36, 6.104], [0.365, 5.234, 10.485], [2.473, 1.868, 11.306], [3.708, 4.437, 5.816], [0.574, 9.967, 9.755], [3.584, 1.677, 6.424], [1.212, 5.008, 12.987], [7.146, 3.866, 6.01], [2.574, 3.893, 9.698], [2.61, 8.342, 9.944], [8.433, 10.088, 9.796], [1.109, 8.599, 10.448], [5.812, 2.971, 5.78], [0.735, 2.373, 20.506], [0.767, 6.624, 24.606], [7.77, 6.624, 24.599], [4.27, 0.005, 23.128], [6.019, 2.67, 24.229], [7.769, 0.007, 23.13], [6.019, 4.14, 22.836], [9.522, 6.669, 22.643], [9.518, 2.669, 24.235], [5.979, 1.928, 18.947], [0.918, 0.842, 19.151], [7.768, 4.78, 21.03], [7.86, 0.938, 18.642], [6.021, 6.668, 22.643], [9.52, 4.141, 22.844], [2.311, 7.091, 16.139], [0.848, 6.682, 17.555], [2.84, 1.648, 18.98], [4.596, 0.462, 19.252], [7.77, 5.255, 23.126], [7.765, 3.817, 24.656], [0.851, 4.792, 21.155], [0.77, 5.257, 23.131], [6.043, 3.232, 20.687], [6.057, 6.87, 18.716], [9.615, 10.362, 18.789], [10.323, 8.458, 18.217], [2.197, 8.712, 20.6], [2.356, 4.315, 19.056], [4.392, 2.065, 20.824], [2.516, 1.421, 22.646], [2.518, 9.393, 22.845], [9.606, 3.542, 20.78], [0.978, 10.31, 21.033], [4.292, 4.622, 20.928], [0.767, 0.007, 23.131], [6.021, 1.418, 22.646], [7.756, 5.733, 19.135], [2.516, 6.672, 22.648], [8.096, 2.256, 20.248], [4.269, 5.256, 23.127], [9.687, 4.83, 19.257], [4.271, 6.622, 24.601], [1.331, 3.139, 15.029], [9.518, 9.392, 22.84], [4.27, 3.815, 24.654], [2.852, 6.861, 19.841], [6.02, 9.39, 22.839], [2.69, 3.157, 20.723], [3.993, 9.765, 20.7], [0.383, 7.677, 20.058], [0.769, 1.375, 24.606], [6.098, 4.42, 19.124], [4.345, 5.753, 18.845], [2.519, 2.669, 24.231], [3.318, 8.092, 14.623], [7.768, 9.066, 24.656], [0.766, 9.067, 24.657], [3.746, 7.054, 17.329], [8.96, 9.085, 16.474], [1.045, 5.869, 19.447], [2.518, 7.92, 24.233], [4.27, 9.064, 24.655], [0.77, 3.818, 24.659], [6.528, 9.97, 18.637], [7.77, 1.375, 24.605], [8.594, 7.465, 18.526], [4.268, 1.373, 24.6], [2.519, 4.142, 22.842], [9.519, 1.42, 22.649], [6.02, 7.918, 24.229], [9.518, 7.919, 24.229], [4.392, 1.953, 16.274], [3.657, 0.601, 16.253], [2.197, 0.88, 16.361], [2.447, 3.115, 17.089], [1.718, 9.467, 18.768], [6.055, 3.314, 17.01], [10.089, 9.357, 15.459], [0.355, 2.242, 17.72], [5.734, 8.693, 15.243], [3.998, 10.458, 14.855], [9.852, 2.391, 15.823], [4.203, 10.193, 17.356], [7.82, 4.81, 17.337], [7.928, 1.845, 16.933], [6.816, 4.315, 15.189], [0.849, 8.894, 16.255], [6.843, 8.207, 17.143], [7.77, 6.65, 15.683], [4.505, 9.007, 14.462], [7.965, 5.154, 15.769], [4.791, 9.167, 12.942], [10.068, 0.27, 14.958], [4.233, 4.409, 17.368], [9.312, 4.558, 15.355]]}, "structure_after_r2SCAN": {"cell_angstrom": [10.5, 10.5, 30.0], "elements": "Si Si Si Si O Si O O O O O O O O Si O Si O O O O Si Si O Si O Si Si O Si O Si O O Si O O Si Si O Si O O O Si O Si O O O O O O O O Si O O O Si O O O O O O Si O O O Si O O O O Hf Hf Hf O O Hf O Hf O Hf O O Hf O O Hf Hf O O Hf Hf O O Hf Hf O O O O Hf O O Hf O Hf O O Hf O O O O O O O Hf O O O O Hf Hf O O O O O Hf Hf O O O O O O O O Hf Hf O P O Y O Y P O O O Y O O O O O Y O P P O O O O", "tags": "101101010100101010011001100100000010100100011100110111110010110101011110122222222111122111122121111111221112212121212212111211212211122212122222111111111111111111111111", "positions_angstrom": [[5.243, 10.308, 11.916], [0.029, 0.477, 6.332], [3.9, 2.406, 12.014], [1.902, 2.402, 9.937], [0.359, 4.674, 5.693], [9.451, 2.647, 11.035], [9.82, 3.483, 7.715], [9.051, 1.255, 11.757], [0.684, 6.24, 7.903], [6.817, 10.431, 11.779], [0.181, 1.954, 5.681], [3.672, 9.9, 7.984], [8.985, 9.082, 12.242], [10.15, 7.222, 5.704], [4.272, 3.966, 9.597], [7.643, 7.976, 5.782], [10.333, 6.126, 9.27], [6.54, 6.491, 7.58], [8.519, 3.264, 5.412], [4.507, 10.106, 10.501], [10.462, 7.584, 9.945], [5.299, 6.483, 8.592], [2.772, 0.63, 7.383], [3.55, 3.47, 13.173], [8.359, 10.328, 11.425], [7.267, 3.893, 7.634], [9.726, 9.904, 8.853], [2.322, 4.109, 14.062], [4.418, 3.445, 8.084], [9.18, 8.419, 6.209], [9.658, 9.838, 5.533], [4.358, 3.107, 6.513], [4.987, 6.878, 5.501], [2.139, 1.494, 8.611], [10.543, 5.092, 12.074], [1.559, 10.446, 6.541], [1.044, 8.538, 12.029], [0.732, 6.16, 6.273], [6.57, 6.749, 5.992], [5.163, 7.981, 9.203], [3.713, 6.039, 6.164], [9.44, 8.628, 7.828], [3.912, 6.239, 7.768], [4.821, 3.051, 10.822], [3.991, 9.082, 9.364], [2.789, 5.243, 15.121], [8.556, 4.02, 8.589], [9.779, 0.637, 7.777], [4.705, 1.146, 12.618], [9.843, 6.497, 12.502], [2.232, 6.563, 5.771], [0.331, 2.453, 10.226], [5.171, 5.332, 9.726], [10.298, 8.22, 14.33], [8.365, 3.129, 9.92], [10.14, 8.07, 12.731], [7.074, 5.351, 5.341], [8.817, 5.601, 8.912], [9.569, 3.794, 12.174], [9.993, 3.36, 6.104], [0.405, 5.202, 10.476], [2.572, 1.793, 11.29], [3.708, 4.437, 5.816], [0.6, 9.945, 9.718], [3.584, 1.677, 6.424], [1.353, 4.796, 12.946], [7.146, 3.866, 6.01], [2.636, 3.87, 9.762], [2.647, 8.326, 9.902], [8.472, 10.05, 9.838], [1.151, 8.586, 10.414], [5.812, 2.971, 5.78], [1.298, 2.074, 20.461], [1.364, 6.271, 24.557], [8.368, 6.271, 24.55], [4.867, -0.348, 23.079], [6.616, 2.317, 24.18], [8.367, -0.346, 23.081], [6.617, 3.787, 22.787], [10.119, 6.316, 22.594], [10.116, 2.316, 24.186], [6.535, 1.659, 18.916], [1.49, 0.557, 19.102], [8.319, 4.472, 20.969], [8.388, 0.643, 18.609], [6.618, 6.315, 22.594], [10.118, 3.788, 22.796], [2.688, 6.916, 16.147], [1.291, 6.434, 17.571], [3.403, 1.392, 18.952], [5.157, 0.204, 19.251], [8.367, 4.902, 23.076], [8.363, 3.464, 24.607], [1.447, 4.467, 21.098], [1.367, 4.904, 23.082], [6.603, 2.964, 20.632], [6.559, 6.566, 18.592], [10.162, 10.107, 18.816], [10.775, 8.187, 18.279], [2.782, 8.431, 20.544], [2.92, 4.061, 18.985], [4.963, 1.781, 20.801], [3.114, 1.068, 22.597], [3.116, 9.04, 22.796], [10.175, 3.249, 20.719], [1.572, 10.012, 20.979], [4.859, 4.326, 20.867], [1.365, -0.346, 23.082], [6.619, 1.064, 22.596], [8.288, 5.453, 19.074], [3.113, 6.318, 22.598], [8.676, 1.96, 20.187], [4.867, 4.903, 23.078], [10.23, 4.584, 19.233], [4.868, 6.269, 24.552], [1.746, 2.95, 15.025], [10.116, 9.039, 22.79], [4.868, 3.462, 24.605], [3.403, 6.585, 19.79], [6.618, 9.036, 22.79], [3.249, 2.872, 20.668], [4.574, 9.489, 20.683], [0.921, 7.401, 20.063], [1.366, 1.022, 24.557], [6.63, 4.143, 19.045], [4.851, 5.463, 18.744], [3.117, 2.316, 24.182], [3.576, 7.97, 14.61], [8.365, 8.713, 24.607], [1.364, 8.714, 24.608], [4.184, 6.77, 17.253], [9.273, 8.989, 16.514], [1.595, 5.601, 19.429], [3.116, 7.567, 24.184], [4.867, 8.711, 24.606], [1.367, 3.464, 24.61], [7.043, 9.69, 18.654], [8.367, 1.021, 24.556], [9.054, 7.223, 18.522], [4.866, 1.02, 24.551], [3.117, 3.789, 22.793], [10.116, 1.067, 22.6], [6.617, 7.565, 24.18], [10.116, 7.565, 24.18], [4.903, 1.692, 16.288], [4.185, 0.338, 16.267], [2.72, 0.588, 16.396], [2.961, 2.86, 17.026], [2.28, 9.17, 18.718], [6.589, 3.052, 16.966], [10.42, 9.219, 15.517], [0.888, 2.0, 17.706], [6.079, 8.301, 15.077], [4.53, 10.249, 14.85], [10.295, 2.226, 15.869], [4.778, 9.912, 17.329], [8.401, 4.533, 17.276], [8.419, 1.578, 16.916], [7.318, 4.088, 15.156], [1.16, 8.669, 16.286], [7.236, 7.959, 17.064], [8.235, 6.431, 15.682], [4.841, 8.765, 14.392], [8.464, 4.938, 15.718], [4.983, 8.978, 12.855], [10.502, 0.134, 15.031], [4.754, 4.159, 17.239], [9.807, 4.393, 15.244]]}, "notes_on_the_results": {"known_limit": "The melt's height was fixed by an assumed volume for each oxide, mostly near its crystal's, so the added thickness largely repeats that input, and says little about which volumes suit a glass. Also, the blank's own HfO₂ opens about two Si–O–Si bridges a cell, and leaves about four more oxygens on one Si, so a gain in bridges against the blank needn't mean that a layer makes any. "}, "run_times": ["melt and quench of 2 cells with the learned potential PET-MAD, 64 runs (168 atoms): 2,067 to 4,628 s each on 4 vCPUs (AMD EPYC, Intel Xeon).", "r²SCAN relaxation, 128 runs (168 atoms): 126 to 1,154 s each on 16 vCPUs (AMD EPYC, Intel Xeon).", "HSE06 single point, 4 runs (168 atoms): 426 to 1,003 s each on 16 vCPUs (AMD EPYC, Intel Xeon)."]}